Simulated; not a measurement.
{"formula": "Ca4CoNi2C5", "space_group": "C2/m", "property": "magnetic ordering temperature, exchange couplings and magnons", "method": {"name": "r²SCAN linear response, with a classical Monte Carlo", "program": "The DFT code and UppASD 6.0.2", "known_error": "On insulators it came within a fifth of the measured ordering temperature for 10 of 16 in our first test, but within a quarter for only 3 of 11 in a second, where it gave 0.5 to 5 times the measured one."}, "notes": ["These values belong to the calculated collinear order, which may well not be the real one, and another order would have others.", "The spins are turned slightly, with all the electrons free to relax, and the energy is mapped on E = −Σ J e·e over pairs of unit vectors, so a positive J favours parallel spins.", "The response is on a k-mesh of 90 points, with 252 empty bands and a smearing of 0.05 eV.", "The model leaves out anisotropy, which can hold a collinear order against a small gain.", "The Curie–Weiss temperature is much rougher than an ordering temperature, and can have the wrong sign where couplings compete.", "A coupling's neighbours are the number of such pairs that an atom of its first site has, on average.", "With the same couplings, quantum spins S would have mean-field and Curie–Weiss temperatures (S + 1)/S times as large as these classical ones.", "The remaining notes are on the crystal's structure and ground state.", "r²SCAN puts the magnetic metals Cr, Fe and Co too low in energy beside many of their compounds, so one that has been made can seem unstable, most of all where that element is among its competing phases.", "In an intermetallic compound, boride, carbide or silicide of a transition metal, the gap in r²SCAN can be too wide as well as too narrow.", "r²SCAN can choose the wrong magnetic order, or give one to a crystal that really has none."], "caution": "Some of these results are doubtful; see the notes after them.", "values": {"neel_temperature_K": null, "mean_field_temperature_K": 684, "curie_weiss_temperature_K": -744, "model_keeps_the_order": false, "magnon_bandwidth_meV": null, "mean_spins_with_what_they_induce_μB": {"Co": 1.09}, "chief_couplings": [{"pair": "Co–Co", "distance_Å": 3.77, "neighbours": 2, "spins": "opposed", "J_meV": -87.7}, {"pair": "Co–Co", "distance_Å": 5.85, "neighbours": 2, "spins": "opposed", "J_meV": -4.7}, {"pair": "Co–Co", "distance_Å": 5.85, "neighbours": 2, "spins": "parallel", "J_meV": -2.3}, {"pair": "Co–Co", "distance_Å": 7.91, "neighbours": 2, "spins": "opposed", "J_meV": -2.2}, {"pair": "Co–Co", "distance_Å": 7.91, "neighbours": 2, "spins": "parallel", "J_meV": -0.4}, {"pair": "Co–Co", "distance_Å": 9.74, "neighbours": 2, "spins": "opposed", "J_meV": 0.5}]}, "structure": {"cell": {"a": 11.069, "b": 3.768, "c": 9.736, "beta": 112.78}, "sites": [["Ca", "4i", 0.0999, 0, 0.3977], ["Ca", "4i", 0.2542, 0, 0.8361], ["Co", "2a", 0, 0, 0], ["Ni", "4i", 0.4581, 0, 0.1632], ["C", "2b", 0, 0.5, 0], ["C", "4i", 0.3269, 0, 0.3883], ["C", "4i", 0.3977, 0, 0.3094]], "relaxed_in": "r²SCAN", "starting_structure": "a calculated one, made by putting other elements into a structure from the Materials Project or the Crystallography Open Database and relaxing it with the learned potential PET-OMat"}, "ground_state": {"method": "r²SCAN", "program": "dft", "energy_above_hull_meV_per_atom": 12, "magnetic_order": "antiferromagnetic"}, "notes_on_the_results": {"notes": ["In this calculation it is an insulator, with a gap of 0.36 eV. That is judged on a k-mesh, between whose points so narrow a gap may close.", "All of one atom's couplings add up to: Co +185 meV. In such a sum each counts as positive where it favours this order. The model fades them out between 7 and 14 Å, and each sum is of the faded ones, though the chief couplings are given whole. Pairs that the crystal's symmetry relates have different couplings in this order, which no Heisenberg model on a rigid lattice would give. The couplings are therefore averaged for all but the magnons, and then add up to: Co +177 meV. In the model, parallel spins lie 184 meV per spin above this order, with the structure held.", "Cooled in UppASD, the model ends in a spiral or canted state, 0.17 meV per spin below this order. That gain is 0.2% of the cooled state's energy. In that state the Co–Co pairs at 9.74 Å that are opposed in this order have a mean cosine of +0.99, and the Co–Co pairs at 10.44 Å that are parallel in this order have a mean cosine of −0.99.", "In a classical Monte Carlo (UppASD) the cooled state orders at 43 K, against 684 K in mean field. Since that state isn't the collinear order that was calculated, only the mean-field figure, which is nearly the same for both, is given as a value. Its couplings of over a twentieth of the strongest join the spins only into chains. The Monte Carlo's figure then rests on what little holds the order together, and on the shape of the sample that was simulated, so it isn't given as a value. Whether and where the real crystal orders would also depend on quantum fluctuations and on the anisotropy, which is left out."]}, "run_times": {"this_property": ["r²SCAN single point (24 atoms, 40 k-points, spin-polarised, light settings): 13 s on 16 vCPUs (AMD EPYC).", "r²SCAN single point with exchange couplings (24 atoms, 90 k-points, spin-polarised): 12 min on 16 vCPUs (AMD EPYC).", "UppASD, classical Heisenberg Monte Carlo temperature scan with the model's ground state and spin waves (2 spins and 64 couplings per cell, supercells of some thousands of spins): 36 s on 16 vCPUs (AMD EPYC).", "Together these used 3.3 vCPU-hours."]}}